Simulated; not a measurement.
{"formula": "CsBi3Se5", "space_group": "Pnma", "property": "relaxed structure and ground state", "method": {"name": "optB88-vdW", "program": "VASP 6.6.1", "in_general": "The crystal is relaxed with density functional theory in VASP, a plane-wave PAW code, using optB88-vdW, a nonlocal van der Waals functional, with spin. DFT starts from a learned potential's guess (PET-MAD or PET-OMat) where that lies near the starting structure, and from the starting structure too where the guess goes far. A few collinear magnetic orders are tried wherever a moment survives, and the relaxation keeps the starting symmetry unless such an order lowers it. All this is at 0 K, for perfectly ordered crystals, without zero-point energy, spin–orbit coupling or a Hubbard U. VASP gives the energies, forces and stresses, and our own optimiser moves the atoms and the cell, with the stress corrected for the finite cutoff.", "caveats": ["Spin–orbit coupling, which is left out, may narrow or close this gap. In our tests on 266 insulators with bismuth, pooled over methods from PBE and r²SCAN to hybrids and G₀W₀, it took 0.45 eV off the gap in the median, and up to 1.7."]}, "values": {"volume_Å3_per_atom": 33.07, "density_g_per_cm3": 6.44, "formation_energy_eV_per_atom": -0.615, "band_gap_eV": 0.98, "least_direct_gap_eV": 1.06, "magnetic_order": "none"}, "structure": {"cell": {"a": 22.64, "b": 4.193, "c": 12.54}, "sites": [["Cs", "4c", 0.2122, 0.25, 0.0112], ["Bi", "4c", 0.0255, 0.25, 0.1368], ["Bi", "4c", 0.125, 0.25, 0.6966], ["Bi", "4c", 0.4252, 0.25, 0.9074], ["Se", "4c", 0.0627, 0.25, 0.9149], ["Se", "4c", 0.157, 0.25, 0.4726], ["Se", "4c", 0.2984, 0.25, 0.2551], ["Se", "4c", 0.3858, 0.25, 0.6942], ["Se", "4c", 0.4799, 0.25, 0.139]], "relaxed_in": "optB88-vdW", "starting_structure": "a measured one from the Crystallography Open Database", "before_relaxation": {"space_group": "Pnma", "cell": {"a": 22.74, "b": 4.171, "c": 12.472}, "sites": [["Cs", "4c", 0.212, 0.25, 0.0115], ["Bi", "4c", 0.0238, 0.25, 0.1366], ["Bi", "4c", 0.1237, 0.25, 0.6937], ["Bi", "4c", 0.4255, 0.25, 0.9062], ["Se", "4c", 0.0633, 0.25, 0.9154], ["Se", "4c", 0.1561, 0.25, 0.4714], ["Se", "4c", 0.3011, 0.25, 0.2526], ["Se", "4c", 0.388, 0.25, 0.6942], ["Se", "4c", 0.4808, 0.25, 0.139]]}}, "measured": ["Measured at an unlisted temperature: a = 22.740 Å, b = 4.171 Å and c = 12.472 Å (Kim et al., Chemical Communications, 2006; COD 7100873). The relaxed volume is 0.6% larger. In the measured cell, the relaxed fractional coordinates put every atom within 0.07 Å of its measured place."], "notes_on_the_results": {"notes": ["Relaxed CsBi₃Se₅: space group Pnma, 36 atoms in the primitive cell, 33.07 Å³ per atom, 6.44 g/cm³", "Neighbours: Cs has 8 Se at 3.59 to 3.84 Å. Bi1 and Bi3 have 6 Se at 2.82 to 3.16 Å [BiSe₆ octahedron, uneven bonds, angles 84 to 94°]. Bi2 has 6 Se at 2.82 to 3.25 Å [BiSe₆ octahedron, uneven bonds, angles 80 to 96°]. Se1 has 4 Bi (1 at 2.91, 2 at 2.97 and 1 at 3.08 Å) and 1 Cs at 3.59 Å. Se2 and Se4 have 3 Bi at 2.82 to 2.99 Å and 2 Cs at 3.66 to 3.82 Å. Se3 has 2 Bi at 2.82 Å (96° apart) and 3 Cs (1 at 3.63 and 2 at 3.84 Å). Se5 has 6 Bi at 3.00 to 3.25 Å.", "Formation energy: −0.615 eV per atom, from bcc Cs (space group Im-3m), rhombohedral Bi (space group R-3m) and trigonal Se (space group P3_121).", "Magnetism: no moments survive from a start with parallel spins.", "Band gap (optB88-vdW): 0.98 eV, indirect, from a point near k = (0, 0.17, 0.22) to the zone-boundary point k = (0, 0, 0.5). At their nearest, the two edges' k-points lie 0.29 Å⁻¹ apart. The least direct gap is 1.06 eV, at a point near k = (0, 0, 0.48). Spin–orbit coupling, which is left out, may narrow or close this gap. In our tests on 266 insulators with bismuth, pooled over methods from PBE and r²SCAN to hybrids and G₀W₀, it took 0.45 eV off the gap in the median, and up to 1.7. Here k is in the reciprocal axes of the conventional cell."]}, "run_times": {"this_calculation": ["The learned potential PET-MAD, first guess at the structure, which DFT may not use (36 atoms): 13 s on 4 vCPUs (AMD EPYC).", "VASP, optB88-vdW single point, 2 runs (36 atoms): 3.9 min (6 k-points, spin-polarised, light settings) and 8.1 min (20 k-points) on 32 vCPUs (AMD EPYC).", "The learned potential PET-OMat, finite-difference Hessian to precondition DFT's relaxation (36 atoms): 16 s on 4 vCPUs (AMD EPYC).", "VASP, optB88-vdW relaxation (36 atoms, 6 k-points, 4 steps): 14 min on 32 vCPUs (AMD EPYC).", "VASP, optB88-vdW single point with band energies (36 atoms, 10 k-points, bands at 155 k-points): 44 min on 32 vCPUs (AMD EPYC).", "Together these used 38 vCPU-hours."]}}